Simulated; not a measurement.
{"what": "The passage of one Cr atom through monolayer 1H-MoS₂ with three empty S columns about one ring.", "series": ["Metals through monolayer 1H-MoS₂ with three empty S columns about one ring (the metal changes)", "Cr through openings in monolayer 1H-MoS₂ (the opening changes)"], "method": "Plane-wave PAW DFT in our DFT code, with a smooth cutoff about 480 eV, Gaussian smearing of 0.01 eV, a dipole correction and a search for lower electronic states at each minimum and top. Structures, and every value that names no other method, are from r²SCAN+rVV10 on Γ alone, at its own lattice constant. The values of HSE06+rVV10, rev-vdW-DF2, RPBE are single points at those structures, and not their own minima or saddles. HSE06's rVV10 has our DFT code's own fitted damping. RPBE has no dispersion. Each value under energies includes the change that r²SCAN+rVV10 gave on a Γ-centred 3×3 k-mesh. The periodic cell is neutral, with one guest, and the sheet free-standing, with no substrate, metal film or field. Energies are static, with no zero-point or thermal terms, and with collinear spin and no spin–orbit coupling.", "search": "The learned potential PET-MAD-S 1.6 proposed the structures: it dropped the atom on up to ten spots of each face (or of one, where they're alike) and put it at 16 random places in the sheet, all within 2.4 Å of the defect's middle, and relaxed 8 ways through, of which 2 had their minima relaxed in DFT. The minima and tops given here were then relaxed in r²SCAN+rVV10, with every atom free and the cell fixed, the tops by a climbing elastic band. The atom was also dropped into the widest channel in r²SCAN+rVV10 itself. The path is the lowest over all those hops, which may be joined through copies by symmetry. Hops that looked far lower than the highest weren't climbed. No path was tried on which the atom stays behind in place of one of the sheet's, so a lower route may exist.", "lab_check": "The barriers are unchecked, as we found no measured one for a metal's passage through a known opening. Against related measurements, mostly on supported sheets or bulk crystals, r²SCAN+rVV10 missed two of our marks. Taking a top under the free atom's energy plus 0.3 eV as passable, it gave 4 of 5 reported outcomes (3 of them inferred with DFT's help), but not the only one that was blocked, Au at bilayer silica. For K on graphene it gave a binding 46% (0.46 eV) stronger, and a height just over 7% lower, than those on graphite, against marks of 25% and 7%. It met our marks on 6 bond lengths in graphene's holes (1.2% off on average; 4 are EXAFS fits of N-doped carbon powders) and on adatoms' sites and magnetism (5 of 6 right, but not Co's site).", "known_errors": "The search can miss a lower path or minimum. A second one, with other random starts and twice the effort, moved 5 of 58 random cases' barriers by over 0.1 eV: one down by 0.4 eV (53%), and four up by 8 to 14%. Another learned potential led DFT to a barrier over 0.1 eV lower in 2 of 27 (by 4 to 5%), and to such a deeper minimum in 1 of 28 (by 7% of its binding). Cells about twice as large moved 10 barriers by 0.05 eV on average (1.5% of their mean, but 45% of the smallest), and their binding energies by up to 7%, though the cases that depend most on the k-mesh weren't among them. In 4 cases VASP, on the same structures, differed by up to 0.02 eV in the barrier (at most 8%) and up to 0.13 eV in the binding energy (29% of that one).", "definitions": "A minimum counts if the guest has pulled none of the sheet's atoms from its place and lies within 3.2 Å of the defect's axis, or else only where no other was found. A landing is the lowest such one that an atom dropped from that side relaxed into, which can lie within the sheet, or at which the proposed paths stopped at over 2.1 Å from the middle on that side, if the way from there has the same top. A barrier is the path's top over that landing, so it leaves out the energy to get away again afterwards. The binding energy is the free atom's and the empty sheet's, less that of the deepest minimum that counts, which needn't lie on the path. A height is over the sheet's middle plane, as that lies about the atom. The solid metal is antiferromagnetic bcc Cr.", "empty_sheet": {"cell": "Mo27S48", "unstrained_lattice_constant_A": 3.172, "faces_are_alike": true, "widest_straight_channel_radius_to_the_nuclei_A": 1.84, "cell_moment_muB": {"r²SCAN+rVV10": 2.0, "HSE06+rVV10": 2.0, "rev-vdW-DF2": 0.0, "RPBE": 2.0}, "highest_filled_and_lowest_empty_level_from_the_upper_vacuum_eV": {"r²SCAN+rVV10": [-5.76, -5.4], "HSE06+rVV10": [-6.04, -5.14]}, "about": "This is the lowest form that was found from starts near the plain cut. One whose atoms have hopped to other sites could be lower.", "largest_move_as_the_opening_relaxed_A": 0.34}, "free_atom_moment_muB": {"r²SCAN+rVV10": 6.0, "HSE06+rVV10": 6.0, "rev-vdW-DF2": 6.0, "RPBE": 6.0}, "outcome": "In r²SCAN+rVV10 the cell's moment is 2 μB at the upper landing and 4 at the top, so the barrier assumes that the spin changes freely on the way. In r²SCAN+rVV10 the opening holds the atom 2.0 eV more tightly than the perfect sheet does, so getting away costs more than passing.", "energies": {"barrier_from_above_eV": {"r²SCAN+rVV10": 1.4, "HSE06+rVV10": 1.84, "rev-vdW-DF2": 0.87, "RPBE": 1.29}, "binding_energy_eV": {"r²SCAN+rVV10": 3.37, "HSE06+rVV10": 3.2, "rev-vdW-DF2": 3.61, "RPBE": 2.93}, "top_over_the_free_atom_eV": {"r²SCAN+rVV10": -1.97, "HSE06+rVV10": -1.35, "rev-vdW-DF2": -2.74, "RPBE": -1.64}, "deepest_minimum_over_the_solid_metal_eV": {"r²SCAN+rVV10": 0.38}, "top_over_the_solid_metal_eV": {"r²SCAN+rVV10": 1.78}, "deepest_minimum_over_an_adatom_on_the_perfect_sheet_eV": {"r²SCAN+rVV10": -2.0, "HSE06+rVV10": -1.98, "rev-vdW-DF2": -2.23, "RPBE": -2.1}, "top_over_an_adatom_on_the_perfect_sheet_eV": {"r²SCAN+rVV10": -0.6, "HSE06+rVV10": -0.14, "rev-vdW-DF2": -1.36, "RPBE": -0.81}}, "agreement": {"barrier_from_above": "The 4 functionals span 0.97 eV (69% of r²SCAN+rVV10's value), and agree on the sign.", "binding_energy": "The 4 functionals span 0.68 eV (20% of r²SCAN+rVV10's value), and agree on the sign.", "top_over_the_free_atom": "The 4 functionals span 1.39 eV (71% of r²SCAN+rVV10's value), and agree on the sign."}, "rates": {"about": "log₁₀ of the passages a second of an atom at the upper landing, by Arrhenius's law with an assumed, and not calculated, attempt frequency of 10¹³ per second. It leaves out getting away on the far side, and the atom's leaving by easier ways.", "at_100_C": {"r²SCAN+rVV10": -5.9, "HSE06+rVV10": -11.9, "rev-vdW-DF2": 1.2, "RPBE": -4.4, "spread_in_decades": 13.1}, "at_400_C": {"r²SCAN+rVV10": 2.5, "HSE06+rVV10": -0.8, "rev-vdW-DF2": 6.5, "RPBE": 3.3, "spread_in_decades": 7.3}}, "landing_from_above": {"height_A": 1.71, "nearest_neighbours_A": {"Mo": [2.63, 2.64, 2.65]}, "guest_hirshfeld_moment_muB": 3.69, "guest_bader_charge_e": 0.61, "sheet_bonds_opened": ["Mo–Mo from 2.84 to 3.55 Å"], "largest_move_of_a_sheet_atom_A": 0.54, "cell_moment_muB": {"r²SCAN+rVV10": 2.0, "HSE06+rVV10": 2.0, "rev-vdW-DF2": 2.0, "RPBE": 2.0}, "highest_filled_and_lowest_empty_level_from_the_upper_vacuum_eV": {"r²SCAN+rVV10": [-5.58, -5.16], "HSE06+rVV10": [-5.94, -5.04]}}, "top_of_the_path": {"height_A": -0.0, "nearest_neighbours_A": {"Mo": [2.22, 2.27, 2.7, 2.82], "S": [2.46, 2.46]}, "guest_hirshfeld_moment_muB": 2.43, "guest_bader_charge_e": 0.49, "sheet_bonds_opened": ["Mo–Mo from 2.84 to 3.65 Å", "Mo–Mo from 2.81 to 3.40 Å", "Mo–Mo from 2.84 to 3.67 Å"], "largest_move_of_a_sheet_atom_A": 1.08, "cell_moment_muB": {"r²SCAN+rVV10": 4.0, "HSE06+rVV10": 2.0, "rev-vdW-DF2": 4.0, "RPBE": 4.0}, "highest_filled_and_lowest_empty_level_from_the_upper_vacuum_eV": {"r²SCAN+rVV10": [-5.79, -5.47], "HSE06+rVV10": [-6.13, -5.45]}, "energy_of_bending_the_sheet_alone_eV": 1.72}, "path": {"about": "From above to below, in r²SCAN+rVV10, without the finer mesh. Energies count from the landing from above, and the images' include the smearing's entropy.", "steps": [{"minimum_eV": 0.0, "height_A": 1.71, "nearest_neighbours_A": {"Mo": [2.63, 2.64, 2.65]}}, {"hop": "climbed", "top_eV": 1.39, "images_height_A": [1.71, 1.38, 0.65, -0.0, -0.53, -1.43, -1.71], "images_eV": [0.0, 0.16, 1.11, 1.39, 1.18, 0.13, 0.0], "images_cell_moment_muB": [2.0, 2.0, 4.0, 4.0, 4.0, 2.0, 2.0]}, {"minimum_eV": 0.0, "height_A": -1.71, "nearest_neighbours_A": {"Mo": [2.63, 2.64, 2.65]}}], "crosses_this_far_from_the_axis_A": 2.0, "higher_paths_tops_eV": [1.51]}, "structures": {"about": "Cartesian positions in Å, from r²SCAN+rVV10, of the guest and of 24 of the sheet's atoms about its way.", "cell": [[14.276, 8.242, 0.0], [-14.276, 8.242, 0.0], [0.0, 0.0, 17.0]], "empty": ["Mo 3.05 1.74 0.00", "S 4.67 0.93 1.55", "S 4.67 0.93 -1.55", "S -3.13 3.54 1.55", "S -3.13 3.54 -1.55", "Mo 0.00 1.65 0.00", "Mo -1.56 4.42 0.00", "S 0.00 3.32 1.59", "S 0.00 3.32 -1.59", "Mo 1.56 4.42 0.00", "S 3.13 3.54 1.55", "S 3.13 3.54 -1.55", "Mo -3.07 -3.56 0.00", "Mo 0.00 -3.51 0.00", "Mo -1.57 -0.68 0.00", "Mo 1.57 -0.68 0.00", "S 2.95 -1.66 1.58", "S 2.95 -1.66 -1.58", "Mo -4.66 -0.88 0.00", "S -2.95 -1.66 1.58", "S -2.95 -1.66 -1.58", "S -4.67 0.93 1.55", "S -4.67 0.93 -1.55", "Mo -3.05 1.74 0.00"], "landing_from_above": ["Cr -1.53 0.84 1.66", "Mo 3.04 1.76 0.01", "S 4.64 0.94 1.57", "S 4.65 0.93 -1.54", "S -3.15 3.58 1.53", "S -3.16 3.67 -1.62", "Mo 0.31 1.62 -0.08", "Mo -1.57 4.44 -0.01", "S 0.02 3.30 1.54", "S 0.03 3.39 -1.58", "Mo 1.56 4.47 0.00", "S 3.13 3.57 1.56", "S 3.14 3.57 -1.53", "Mo -3.09 -3.59 0.00", "Mo -0.01 -3.52 0.01", "Mo -1.24 -1.09 -0.10", "Mo 1.48 -0.85 0.03", "S 2.94 -1.69 1.62", "S 2.91 -1.68 -1.58", "Mo -4.62 -0.86 -0.02", "S -2.84 -1.67 1.53", "S -2.93 -1.73 -1.59", "S -4.67 0.94 1.53", "S -4.76 0.91 -1.62", "Mo -3.21 1.86 -0.10"], "top_of_the_path": ["Cr -1.20 1.65 0.00", "Mo 3.30 1.91 0.00", "S 4.76 0.92 1.60", "S 4.76 0.92 -1.60", "S -3.25 3.70 1.59", "S -3.25 3.70 -1.59", "Mo 1.06 1.42 0.00", "Mo -1.63 4.44 0.00", "S -0.01 3.18 1.51", "S -0.01 3.18 -1.52", "Mo 1.57 4.44 0.00", "S 3.19 3.68 1.58", "S 3.19 3.68 -1.58", "Mo -3.08 -3.58 0.00", "Mo -0.01 -3.55 0.00", "Mo -1.28 -1.05 0.00", "Mo 1.28 -1.13 0.00", "S 2.90 -1.71 1.58", "S 2.90 -1.71 -1.58", "Mo -4.64 -0.83 0.00", "S -2.87 -1.69 1.57", "S -2.87 -1.69 -1.57", "S -4.80 0.92 1.61", "S -4.80 0.92 -1.61", "Mo -3.40 1.95 0.00"]}, "run_times": ["relaxation with r²SCAN+rVV10 in our DFT code (3 atoms): 6 s on 8 vCPUs (AMD EPYC).", "starting structures, relaxed by the learned potential PET-MAD-S 1.6 (75 atoms): 55 s on 4 vCPUs (AMD EPYC).", "r²SCAN+rVV10 relaxations in our DFT code, with searches for lower electronic states, 27 runs (75 to 76 atoms): 276 to 3,948 s each on 16 vCPUs (AMD EPYC, Intel Xeon, Intel Xeon Platinum 8488C).", "a search for resting places and paths, by the learned potential PET-MAD-S 1.6 (76 atoms): 895 s on 8 vCPUs (Intel Xeon).", "r²SCAN+rVV10 climbing elastic band in our DFT code, with a search for lower electronic states at its top, 2 runs (76 atoms): 2,786 to 5,163 s each on 16 vCPUs (AMD EPYC 9755, Intel Xeon).", "single points in our DFT code, with searches for lower electronic states, by r²SCAN+rVV10, rev-vdW-DF2, RPBE, 4 runs (1 to 76 atoms): 35 to 3,447 s each on 16 vCPUs (AMD EPYC, Intel Xeon).", "HSE06+rVV10 single point in our DFT code, started from r²SCAN+rVV10's, with searches for lower electronic states, 2 runs (76 atoms): 81 to 130 s each on one H100.", "single points in our DFT code, with searches for lower electronic states, by r²SCAN+rVV10 (75 atoms): 403 s on 16 vCPUs (AMD EPYC).", "HSE06+rVV10 single point in our DFT code, started from r²SCAN+rVV10's, with searches for lower electronic states, 2 runs (1 to 75 atoms): 17 to 62 s each on one H200.", "r²SCAN+rVV10 relaxation of the solid metal in our DFT code (2 atoms): 10 s on 8 vCPUs (AMD EPYC)."]}